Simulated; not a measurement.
{"formula": "MgCrF5", "space_group": "Immm", "property": "band gap", "method": {"name": "HSE06, without phonons or spin–orbit coupling", "program": "dft", "known_error": "In our tests on 44 magnetic insulators of 3d metals, HSE06 missed the measured gap, mostly an edge of absorption, by 0.7 eV on average, and was usually too wide."}, "notes": ["Whether the gap is direct is judged in the zone of the magnetic cell, which is twice as large as the crystal's primitive cell and folds its bands.", "Excitations within a partly filled d shell can absorb light far below this gap.", "The remaining notes are on the crystal's structure and ground state.", "r²SCAN+U can choose the wrong magnetic order, or give one to a crystal that really has none."], "values": {"band_gap_eV": 5.54, "gap_type": "indirect", "least_direct_gap_eV": 5.64, "sizes_of_the_largest_moments_within_atomic_spheres_μB": {"Cr": 2.37}}, "structure": {"cell": {"a": 3.699, "b": 6.268, "c": 7.553}, "sites": [["Mg", "2a", 0, 0, 0], ["Cr", "2c", 0.5, 0.5, 0], ["F", "2d", 0.5, 0, 0.5], ["F", "4h", 0, 0.3061, 0.5], ["F", "4i", 0, 0, 0.2491]], "relaxed_in": "r²SCAN+U (U = 1 eV on Cr)", "starting_structure": "a calculated one from the Alexandria database"}, "ground_state": {"method": "r²SCAN+U", "program": "dft", "energy_above_hull_meV_per_atom": 86, "band_gap_eV": 3.73, "magnetic_order": "antiferromagnetic"}, "notes_on_the_results": {"notes": ["The remaining notes are on the crystal's structure and ground state.", "Another structure of this formula, one built by analogy with a form of BaCrF₅, in space group P2_12_12_1, lies 42 meV per atom below the crystal."]}, "run_times": {"this_property": ["HSE06 single point with band energies (14 atoms, 45 k-points, bands at 8 k-points, spin-polarised): 39 s on 16 vCPUs (Intel Xeon)."]}}